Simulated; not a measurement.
{"formula": "Ti5O9", "space_group": "P-1", "property": "altermagnetism and spin splitting", "method": {"name": "r²SCAN+U (U = 1.4 eV on Ti)", "program": "dft", "known_error": "Its classing of a given order agreed with a second analysis for all 137 antiferromagnets in our tests, so it is as sure as the calculated order and structure."}, "notes": ["In the calculated order, spins are opposed in all of the Ti4–Ti4 pairs at 3.33 Å and in none of the Ti2–Ti4 pairs at 3.45 Å. An element's sites are numbered as they come in the structure. The real crystal's pattern can be another.", "The remaining notes are on the crystal's structure and ground state.", "r²SCAN+U can choose the wrong magnetic order, or give one to a crystal that really has none.", "A U can give moments to a compound with one d electron that really has none, as it does the metal SrVO₃, and VO₂, whose ions really pair."], "values": {"is_altermagnet": false, "largest_spin_moment_within_a_sphere_μB": 0.61}, "structure": {"cell": {"a": 5.636, "b": 7.122, "c": 8.49, "alpha": 69.95, "beta": 75.2, "gamma": 71.5}, "sites": [["Ti", "1a", 0, 0, 0], ["Ti", "1c", 0, 0.5, 0], ["Ti", "2i", 0.269, 0.1769, 0.5775], ["Ti", "2i", 0.2775, 0.6747, 0.5829], ["Ti", "2i", 0.3544, 0.648, 0.2084], ["Ti", "2i", 0.3469, 0.1473, 0.2033], ["O", "2i", 0.0062, 0.6983, 0.7608], ["O", "2i", 0.0672, 0.6974, 0.4148], ["O", "2i", 0.0917, 0.6947, 0.0838], ["O", "2i", 0.2703, 0.9555, 0.1391], ["O", "2i", 0.2908, 0.9893, 0.7904], ["O", "2i", 0.3103, 0.9772, 0.4563], ["O", "2i", 0.3792, 0.3468, 0.9819], ["O", "2i", 0.4053, 0.3487, 0.3248], ["O", "2i", 0.423, 0.3618, 0.6323]], "relaxed_in": "r²SCAN+U (U = 1.4 eV on Ti)", "starting_structure": "a calculated one from the Open Quantum Materials Database"}, "ground_state": {"method": "r²SCAN+U", "program": "dft", "energy_above_hull_meV_per_atom": 2, "magnetic_order": "antiferromagnetic"}, "notes_on_the_results": {"notes": ["It isn't an altermagnet, since a translation takes one spin's atoms to the other's, which makes the two spins' bands the same at every k-point. None of the orders that were searched is one."]}}